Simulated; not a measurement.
{"material": "amorphous Sb₂₀Se₆₀Te₂₀", "nominal_atomic_percent": {"Sb": 20.0, "Se": 60.0, "Te": 20.0}, "how_its_cells_were_made": "A learned potential (a NEP) cooled 6 melts of about 100 atoms (starting temperature 1200 K) at 0.7 K/ps, under 0.3 GPa, and another, PET-MAD, annealed them. VASP, in r²SCAN+rVV10 without spin, then relaxed each glass's atoms and volume at 0 K. The melts were cooled under a load, which was chosen to bring six trial glasses near their measured densities. So fast a quench leaves more disorder than a real glass has, and the composition may really crystallise or unmix.", "cell": "Number 3 of 6. One cell's values scatter about the glass's.", "atoms_in_the_cell": {"Sb": 20, "Se": 60, "Te": 20}, "structure": {"method": "A learned potential's quench, last relaxed in r²SCAN+rVV10 by our DFT code.", "cubic_cell_side_angstrom": 14.473, "positions_angstrom": {"Sb": [[4.46, 13.0, 4.86], [3.86, 8.31, 11.62], [4.34, 6.66, 6.46], [0.42, 0.96, 12.06], [0.95, 11.14, 4.29], [0.92, 0.13, 5.51], [4.89, 5.07, 2.89], [11.83, 7.68, 2.23], [0.34, 8.34, 9.73], [12.99, 12.15, 9.27], [10.13, 1.73, 7.58], [13.58, 1.54, 8.78], [8.28, 11.17, 4.36], [2.92, 3.48, 10.85], [1.97, 11.71, 11.5], [4.81, 9.21, 3.63], [11.24, 7.48, 12.13], [1.47, 7.38, 3.37], [11.76, 9.5, 6.82], [1.77, 1.03, 2.06]], "Se": [[14.46, 13.34, 3.23], [1.13, 13.45, 9.76], [2.16, 6.17, 8.35], [1.01, 6.69, 11.85], [3.15, 11.61, 2.93], [7.07, 11.84, 9.43], [5.76, 8.46, 8.01], [1.24, 13.24, 13.93], [5.92, 9.82, 12.27], [10.78, 10.35, 3.18], [12.64, 5.19, 1.34], [12.71, 13.9, 7.35], [1.36, 2.27, 7.46], [8.93, 8.81, 5.61], [9.24, 8.99, 11.26], [8.03, 8.14, 7.75], [2.92, 1.39, 12.35], [9.35, 6.97, 2.25], [6.16, 6.91, 4.46], [4.03, 14.16, 0.75], [12.07, 11.3, 4.89], [0.07, 2.63, 3.79], [3.2, 3.26, 1.29], [13.96, 7.14, 5.13], [3.36, 2.04, 8.65], [3.17, 1.03, 4.39], [6.29, 2.93, 4.23], [3.82, 6.95, 1.27], [6.6, 13.49, 3.11], [0.34, 3.47, 10.76], [12.32, 2.99, 6.98], [8.84, 11.82, 13.85], [10.91, 13.85, 11.21], [11.61, 0.17, 4.15], [6.79, 4.8, 0.97], [2.96, 8.76, 5.61], [10.56, 10.97, 8.56], [2.6, 4.8, 4.72], [11.82, 8.92, 14.42], [8.25, 0.74, 0.92], [5.95, 1.92, 10.73], [0.34, 9.52, 2.23], [13.79, 9.98, 11.58], [2.85, 9.75, 9.66], [8.94, 4.09, 7.09], [14.18, 10.43, 7.68], [5.84, 10.71, 5.56], [10.7, 5.84, 9.62], [6.37, 5.6, 9.57], [9.56, 0.68, 5.2], [6.15, 14.39, 6.77], [14.3, 2.1, 14.43], [2.84, 9.53, 13.69], [11.12, 3.72, 10.55], [7.42, 9.84, 2.22], [9.86, 5.72, 13.42], [2.4, 12.64, 6.58], [12.32, 2.28, 3.17], [12.63, 6.74, 8.65], [4.5, 12.57, 11.85]], "Te": [[7.41, 7.69, 12.57], [6.44, 4.0, 7.56], [9.08, 2.02, 13.34], [5.01, 5.66, 13.61], [10.95, 11.6, 12.39], [6.11, 11.92, 1.2], [8.46, 3.43, 3.13], [12.23, 0.6, 0.17], [8.39, 0.42, 11.24], [8.19, 12.97, 7.37], [0.68, 5.29, 6.52], [5.22, 1.9, 0.47], [9.87, 13.15, 1.31], [4.99, 13.36, 9.44], [12.01, 4.36, 12.98], [13.32, 12.51, 0.04], [0.65, 5.73, 1.02], [6.92, 4.09, 11.62], [0.45, 8.41, 13.66], [9.48, 5.65, 4.47]]}}, "density": {"method": "The volume that VASP's r²SCAN+rVV10 gave after the learned potential's quench.", "known_error": "It was about 4% under the measured density in 32 chalcogenide glasses and films.", "g_per_cm3": 5.33}, "thermal_conductivity": {"method": "Calculated by the harmonic theory of Allen and Feldman, in r²SCAN+rVV10 without spin, by our plane-wave PAW DFT code. That relaxed the cell's atoms again at its volume, to 0.003 eV/Å, and found its force constants by perturbation theory, at 300 eV and Γ. They were interpolated to 4×4×4 wavevectors. The long-ranged forces of the Born charges are left out in this cell, where the filled and empty levels at that k-point, which may be a defect's, lie within 0.5 eV, and the levels there are smeared by 0.05 eV. A mode's diffusivity sums its couplings to the others by the heat flux, and we gave that sum's delta function a Gaussian's standard deviation of 0.32 meV, which is four spacings of the lower half of the modes. The modes have Bose–Einstein statistics, and the structure is frozen at every temperature. Anharmonicity, the long free paths of sound waves, any electrons' heat and a film's interfaces are left out.", "known_error": "It usually reads low, and it failed its check on changes. For about 35 chalcogenide glasses and films at room temperature, it gave a median of about 0.75 of the measured value, and 0.6 to 1.15 for eight in ten. Most bulk selenides read about 0.7, as did Ge₂Sb₂Te₅, the best-measured film, while one laboratory's films and two Te-rich glasses mostly read high. It followed the changes among bulk Ge–Ga–Se glasses, but among like tellurides it did worse than assuming none. Other temperatures are unchecked, and many such glasses soften or crystallise below 600 K.", "cautions": ["Some of these results are doubtful; see the notes after them."], "at_300_k_w_per_m_k": 0.171, "along_x_y_and_z_at_300_k_w_per_m_k": [0.187, 0.165, 0.161], "by_temperature_w_per_m_k": {"100 K": 0.157, "150 K": 0.165, "200 K": 0.168, "250 K": 0.17, "300 K": 0.171, "400 K": 0.172, "500 K": 0.172, "600 K": 0.172}, "notes_on_the_results": {"cautions": ["In this cell, some interpolated modes away from Γ are imaginary, and are left out."]}}, "run_times": ["r²SCAN+rVV10 relaxation, perturbation theory and Allen–Feldman sums in our DFT code (100 atoms): 928 s on 16 vCPUs (AMD EPYC)."]}